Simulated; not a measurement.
{"formula": "Hf7Co2Sn2", "space_group": "Imm2", "property": "plasma frequency and Fermi velocity", "method": {"name": "r²SCAN", "program": "The DFT code and BoltzTraP2 26.3.1", "known_error": "In our tests on 28 metals, its plasma frequencies missed the measured ones by 13% in the median and were mostly too high, most of all in the magnets Fe and FeSn, at 1.7 and 2.6 times the measured."}, "notes": ["BoltzTraP2 interpolated the bands from 476 irreducible k-points. The sums over the Fermi surface are at 300 K, without spin–orbit coupling. The plasma frequency is Drude's, unscreened. All electrons are taken to have one mean free path λ, which isn't calculated. Correlations that make electrons heavier are left out.", "The remaining notes are on the crystal's structure and ground state.", "r²SCAN puts the magnetic metals Cr, Fe and Co too low in energy beside many of their compounds, so one that has been made can seem unstable, most of all where that element is among its competing phases."], "values": {"plasma_frequency_eV": 3.49, "rms_fermi_velocity_1e5_m_per_s": 3.46, "resistivity_times_mean_free_path_1e-16_ohm_m2": 14.6, "lowest_plasma_frequency_eV": 1.38, "highest_plasma_frequency_eV": 5.56, "resistivity_times_mean_free_path_along_best_axis_1e-16_ohm_m2": 6.02, "resistivity_times_mean_free_path_along_worst_axis_1e-16_ohm_m2": 75.0}, "structure": {"cell": {"a": 3.336, "b": 14.833, "c": 9.05}, "sites": [["Hf", "2a", 0, 0, 0], ["Hf", "4d", 0, 0.1428, 0.4399], ["Hf", "4d", 0, 0.3218, 0.6438], ["Hf", "4d", 0, 0.343, 0.2783], ["Co", "4d", 0, 0.2312, 0.9541], ["Sn", "2a", 0, 0, 0.6705], ["Sn", "2b", 0, 0.5, 0.7857]], "relaxed_in": "r²SCAN", "starting_structure": "a calculated one from the Alexandria database"}, "ground_state": {"method": "r²SCAN", "program": "dft", "energy_above_hull_meV_per_atom": 111, "magnetic_order": "none"}, "notes_on_the_results": {"notes": ["The plasma frequency is 5.56 eV along a, 1.94 along b and 1.38 along c, with a root mean square of 3.49. On their own k-mesh, these sums have 0.79 states per eV and atom at the Fermi level.", "The resistivity times λ is 6.02 × 10⁻¹⁶ Ω m² along a, 37.7 along b and 75.0 along c, with a harmonic mean of 14.6."]}, "run_times": {"this_property": ["r²SCAN single point with band energies, 5 runs (11 atoms, 216 k-points): from 29 s (bands at 72 k-points) to 88 s (bands at 320 k-points) on 16 vCPUs, summing to 5.0 min.", "BoltzTraP2, band interpolation and Boltzmann transport, 3 runs (11 atoms, 9 bands): from 3 s (72 irreducible k-points) to 5 s (476 irreducible k-points) on 4 vCPUs (AMD EPYC), summing to 11 s.", "Together these used 80 vCPU-minutes."]}}